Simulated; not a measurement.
{"formula": "CaLaPd2", "space_group": "Amm2", "property": "Bader charges", "method": {"name": "r²SCAN, with Bader's analysis of the density", "program": "our DFT code", "known_error": "In our tests on over 100 crystals, our DFT code's and VASP's mean charges of an element differed by 0.01 e in the median, and by about 0.3 e at most, in perchlorates, where our DFT code's match a calculation with all the electrons."}, "notes": ["A Bader charge is not an oxidation state: in a salt it's usually smaller, and in an alloy it also counts how the atoms share the space.", "Our own script averages the atoms' charges, and gives any maximum of the density on a bond between two like atoms of a non-metal or metalloid to those atoms.", "Electrons between the atoms, as in an electride, count as an atom's unless the density has a maximum there."], "caution": "The crystal's structure or ground state is in some doubt; see the notes after the results.", "structure": {"cell": {"a": 4.5, "b": 3.96, "c": 10.963}, "sites": [["Ca", "2a", 0, 0, 0], ["La", "2b", 0.5, 0, 0.2756], ["Pd", "2a", 0, 0, 0.7186], ["Pd", "2b", 0.5, 0, 0.5557]], "relaxed_in": "r²SCAN", "starting_structure": "a calculated one from the Alexandria database"}, "values": {"mean_charges_e": {"Ca": 1.35, "La": 1.4, "Pd": -1.37}, "mean_basin_volumes_Å3": {"Ca": 14.5, "La": 23.7, "Pd": 29.7}}, "ground_state": {"method": "r²SCAN", "program": "our DFT code", "energy_above_hull_meV_per_atom": 0, "magnetic_order": "none"}, "notes_on_the_results": {"notes": ["The remaining notes are on the crystal's structure and ground state.", "Learned potentials relaxed some other structures of this formula and put them higher, and DFT didn't calculate them, so one may still be lower."]}, "run_times": {"this_property": ["Our DFT code, r²SCAN single point with Bader charges (4 atoms, 2,160 k-points): 43 s on 4 vCPUs (AMD EPYC)."]}}